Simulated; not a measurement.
{"series": "Selective deposition: Mo(NtBu)₂(NMe₂)₂ [bis(tert-butylimido)bis(dimethylamido)molybdenum], after each inhibitor, on two surfaces. The first is bare TiN(100), and the second is amorphous SiO₂ with 4.1 OH per nm²", "what_changes": "the inhibitor", "about": "These values are gathered from the members' own records, and the series may have further members that aren't given here. A pair of members is compared in the methods that have both. The methods disagree on it if two put it in opposite orders, each by more than any stated margin, and it's otherwise too close to tell if one is within that margin. Signs are counted likewise. A percentage is null where the mean size is within the margin. Agreement between methods doesn't show that they're right.", "quantities": [{"quantity": "the inhibitor's binding energy on the first clean surface less that on the second, in eV, which is negative where the first binds it more strongly", "methods_and_checks": ["Plane-wave PAW DFT, on periodic slabs. Learned potentials quenched any glass and proposed the poses and paths, and r²SCAN+rVV10 refined the lowest, so it gives the structures, bond lengths and charges. The other functionals' energies are single points on those structures, with hybrids only where the slab has a gap. A lower pose or path may exist, and only a few sorts of first reaction were searched. This method's transition states missed our check against measurements: r²SCAN+rVV10 put 18 of 19, mostly of small molecules on silicon and metals, lower against the gas than experiments do, and was off by 0.38 eV on average (76% of their mean size, or 3.7 decades in a rate at 250 °C), and rev-vdW-DF2 by 0.30 eV (59%). A second check judged r²SCAN+rVV10's mean errors by pass marks that we fixed beforehand. Its measurements are mostly of small molecules, and its desorptions mostly of weakly bound ones, near 200 K. The 55 free-energy barriers to desorption from metals were 22% off, mostly too high, which passes, but is no better than guessing one value for all (rev-vdW-DF2 was 30% off, mostly too low, and misses). Without Au and Ag r²SCAN+rVV10's error is 32%, which would miss. The 31 on bare oxides and graphite were 18% off, which passes (rev-vdW-DF2 was 29% off, and misses). The 20 prefactors of desorption were 1.5 decades off, mostly too high, which only just passes, but is no better than guessing one value for all. The 16 free-energy barriers to a first reaction on metals were 26% off, mostly too low, which misses (rev-vdW-DF2 was 26% off, mostly too low, and misses). The 14 free-energy barriers to a layer's decomposition on metals were 51% off, mostly too high, which misses, and is no better than guessing one value for all (rev-vdW-DF2 was 50% off, and misses). The worst was four times too high, in a perfect layer that left its fragments no free site, and 3 more layers gave no value. The 10 chances that a precursor reacts at a collision were 4.2 decades off, too high in 8, which misses, and is no better than guessing one value for all (rev-vdW-DF2 was 4.0 decades off, too high in 8, and misses). About half of those references are our estimates from the dose that saturates a face, whereas the calculation is for its best site. The 12 chances that H₂ or CH₄ reacts at a collision with a metal were 1.6 decades off, too high in 12, which passes (rev-vdW-DF2 was 1.0 decades off, too high in 10, and passes). The 43 full layers' densities were 27% off, which misses. On metals the outcome was right for 42 of 43 molecules that react on heating, and 18 of 27 that leave whole, which misses. Another 5 of its slowest cases hadn't ended. No rate was checked for a precursor of Mo, Ru or Hf, on a native oxide, or for any precursor on a layer. These are calculated steps on ideal slabs, and no forecast of whether or where a film grows, even where the methods agree. A rule that we built on such steps called 22 of 50 published cases of selective deposition rightly (44%), where always saying “no selectivity” gets 25."], "members": [{"member": "AcOH [acetic acid]", "note": "Its binding on TiN(100) has these doubts. The program warned of the electronic state or energy of the bound molecule (density in vacuum).", "r²SCAN+rVV10": -0.11, "rev-vdW-DF2": 0.0, "optB88-vdW": 0.07}, {"member": "Hacac [acetylacetone (enol)]", "r²SCAN+rVV10": -1.04, "rev-vdW-DF2": -0.64, "optB88-vdW": -0.62}, {"member": "SiMe₂(NMe₂)₂ [bis(dimethylamino)dimethylsilane]", "r²SCAN+rVV10": -0.13, "rev-vdW-DF2": 0.06, "optB88-vdW": 0.05}, {"member": "aniline", "r²SCAN+rVV10": -0.22, "rev-vdW-DF2": -0.13, "optB88-vdW": -0.01}, {"member": "butanal", "r²SCAN+rVV10": -0.41, "rev-vdW-DF2": -0.06, "optB88-vdW": -0.03}, {"member": "hexyne [3-hexyne]", "r²SCAN+rVV10": -0.26, "rev-vdW-DF2": 0.08, "optB88-vdW": 0.06}]}]}